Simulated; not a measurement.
{"series": "A free film of ZrO2 with faces that come from the fluorite cube's {100}, 7 layers of cations thick, at its crystal's own lattice, bare", "what_changes": "the phase and its face", "about": "These values are gathered from the members' own records, and the series may have further members that aren't given here. A pair of members is compared in the methods that have both. The methods disagree on it if two put it in opposite orders, each by more than any stated margin, and it's otherwise too close to tell if one is within that margin. Signs are counted likewise. A percentage is null where the mean size is within the margin. Agreement between methods doesn't show that they're right.", "quantities": [{"quantity": "the mean surface energy of its two faces, in J/m²", "methods_and_checks": ["Single points, in VASP unless another code is named, on r²SCAN+rVV10 structures that the learned potential PET-MAD searched, at 0 K with static nuclei. One-shot HSE06 is HSE06's energy and levels on r²SCAN+rVV10's orbitals, without self-consistency. r²SCAN+rVV10's bare surface energies, as means over Wulff shapes, against 17 measured on oxides, nearly all by calorimetry on powders: 28% off on average (our mark is 25%), and 7 are too large in size; the changes between them are 79% off (mark 50%), and 37 of 49 go the right way. This missed our marks. The measurements disagree too: monoclinic ZrO2 has 3.45 J/m² by its heat of solution (Radha et al., 2009), and 1.93 by that of adsorbing water (Drazin and Castro, 2015). r²SCAN+rVV10's shifts of the outer atoms, against 18 from diffraction on TiO2, Al2O3, MgO and ZnO: 64% off on average (our mark is 40%), and 12 are too large in size; 16 of 18 have the right sign. This missed our marks. A search with twice the effort, from another seed, found a lower form, by over 0.02 J/m², in 0 of 40 bare films that keep their phase. The largest gain was 0.00 J/m², or 0% of their mean surface energy. The records give the forms so found, but a film with no such start may have missed as much."], "members": [{"member": "antipolar orthorhombic (Pbca), (100)", "note": "Its cut leaves two unlike faces.", "r²SCAN+rVV10": 2.181, "r²SCAN": 1.908, "PBEsol": 1.812, "LDA": 2.104, "one-shot HSE06": 1.778, "HSE06": 1.776}, {"member": "monoclinic (P2₁/c), (001)", "r²SCAN+rVV10": 1.831, "r²SCAN": 1.583, "PBEsol": 1.55, "LDA": 1.842, "one-shot HSE06": 1.479, "HSE06": 1.479}, {"member": "monoclinic (P2₁/c), (010)", "r²SCAN+rVV10": 1.631, "r²SCAN": 1.419, "PBEsol": 1.358, "LDA": 1.602, "one-shot HSE06": 1.329, "HSE06": 1.329}, {"member": "monoclinic (P2₁/c), (100)", "note": "Its cut leaves two unlike faces.", "r²SCAN+rVV10": 2.178, "r²SCAN": 1.952, "PBEsol": 1.832, "LDA": 2.089, "one-shot HSE06": 1.853, "HSE06": 1.85}, {"member": "polar orthorhombic (Pca2₁), (001)", "note": "It has left its phase, as it was cut, and its middle fits the monoclinic (P2₁/c) crystal."}, {"member": "polar orthorhombic (Pca2₁), (010)", "note": "Its cut leaves two unlike faces.", "r²SCAN+rVV10": 2.139, "r²SCAN": 1.882, "PBEsol": 1.783, "LDA": 2.064, "one-shot HSE06": 1.768, "HSE06": 1.766}, {"member": "polar orthorhombic (Pca2₁), (100)", "r²SCAN+rVV10": 1.77, "r²SCAN": 1.508, "PBEsol": 1.459, "LDA": 1.739, "one-shot HSE06": 1.376, "HSE06": 1.376}, {"member": "tetragonal (P4₂/nmc), (001)", "r²SCAN+rVV10": 1.648, "r²SCAN": 1.383, "PBEsol": 1.352, "LDA": 1.662, "one-shot HSE06": 1.268, "HSE06": 1.271}, {"member": "tetragonal (P4₂/nmc), (110)", "note": "A film that we count as having left this phase is 0.51 J/m² lower in r²SCAN+rVV10. Any faces with which it leaves its phase are passed over, so its faces needn't be those that it has at other thicknesses.", "r²SCAN+rVV10": 2.078, "r²SCAN": 1.814, "PBEsol": 1.772, "LDA": 2.105, "one-shot HSE06": 1.728, "HSE06": 1.728}], "agreement": {"margin": 0.02, "all methods": {"on_each_member's_sign": {"agree": 8, "disagree": 0}, "on_each_pair's_order": {"agree": 22, "disagree": 2, "too_close_to_tell": 4}}, "r²SCAN against r²SCAN+rVV10": {"on_each_member's_sign": {"agree": 8, "disagree": 0}, "on_each_pair's_order": {"agree": 26, "disagree": 0, "too_close_to_tell": 2}, "mean_difference": -0.251, "mean_absolute_difference_as_percent_of_the_mean_size": 13.0, "mean_absolute_difference_in_changes_between_members_as_percent_of_their_mean_size": 8.6}, "PBEsol against r²SCAN+rVV10": {"on_each_member's_sign": {"agree": 8, "disagree": 0}, "on_each_pair's_order": {"agree": 25, "disagree": 0, "too_close_to_tell": 3}, "mean_difference": -0.317, "mean_absolute_difference_as_percent_of_the_mean_size": 16.4, "mean_absolute_difference_in_changes_between_members_as_percent_of_their_mean_size": 15.3}, "LDA against r²SCAN+rVV10": {"on_each_member's_sign": {"agree": 8, "disagree": 0}, "on_each_pair's_order": {"agree": 23, "disagree": 1, "too_close_to_tell": 4}, "mean_difference": -0.0311, "mean_absolute_difference_as_percent_of_the_mean_size": 2.3, "mean_absolute_difference_in_changes_between_members_as_percent_of_their_mean_size": 19.4}, "one-shot HSE06 against r²SCAN+rVV10": {"on_each_member's_sign": {"agree": 8, "disagree": 0}, "on_each_pair's_order": {"agree": 25, "disagree": 0, "too_close_to_tell": 3}, "mean_difference": -0.36, "mean_absolute_difference_as_percent_of_the_mean_size": 18.6, "mean_absolute_difference_in_changes_between_members_as_percent_of_their_mean_size": 14.8}, "HSE06 against r²SCAN+rVV10": {"on_each_member's_sign": {"agree": 8, "disagree": 0}, "on_each_pair's_order": {"agree": 25, "disagree": 0, "too_close_to_tell": 3}, "mean_difference": -0.36, "mean_absolute_difference_as_percent_of_the_mean_size": 18.6, "mean_absolute_difference_in_changes_between_members_as_percent_of_their_mean_size": 14.7}}}, {"quantity": "the film's energy over the compound's usual crystal, in meV per cation", "methods_and_checks": ["Single points, in VASP unless another code is named, on r²SCAN+rVV10 structures that the learned potential PET-MAD searched, at 0 K with static nuclei. One-shot HSE06 is HSE06's energy and levels on r²SCAN+rVV10's orbitals, without self-consistency. r²SCAN+rVV10's bare surface energies, as means over Wulff shapes, against 17 measured on oxides, nearly all by calorimetry on powders: 28% off on average (our mark is 25%), and 7 are too large in size; the changes between them are 79% off (mark 50%), and 37 of 49 go the right way. This missed our marks. The measurements disagree too: monoclinic ZrO2 has 3.45 J/m² by its heat of solution (Radha et al., 2009), and 1.93 by that of adsorbing water (Drazin and Castro, 2015). r²SCAN+rVV10's shifts of the outer atoms, against 18 from diffraction on TiO2, Al2O3, MgO and ZnO: 64% off on average (our mark is 40%), and 12 are too large in size; 16 of 18 have the right sign. This missed our marks. A search with twice the effort, from another seed, found a lower form, by over 0.02 J/m², in 0 of 40 bare films that keep their phase. The largest gain was 0.00 J/m², or 0% of their mean surface energy. The records give the forms so found, but a film with no such start may have missed as much."], "members": [{"member": "antipolar orthorhombic (Pbca), (100)", "note": "Its cut leaves two unlike faces.", "r²SCAN+rVV10": 541.5, "r²SCAN": 495.2, "PBEsol": 473.4, "LDA": 528.6, "one-shot HSE06": 478.8, "HSE06": 478.9}, {"member": "monoclinic (P2₁/c), (001)", "r²SCAN+rVV10": 438.2, "r²SCAN": 379.1, "PBEsol": 371.0, "LDA": 440.9, "one-shot HSE06": 354.1, "HSE06": 354.2}, {"member": "monoclinic (P2₁/c), (010)", "r²SCAN+rVV10": 389.7, "r²SCAN": 339.1, "PBEsol": 324.4, "LDA": 382.9, "one-shot HSE06": 317.5, "HSE06": 317.7}, {"member": "monoclinic (P2₁/c), (100)", "note": "Its cut leaves two unlike faces.", "r²SCAN+rVV10": 537.9, "r²SCAN": 482.0, "PBEsol": 452.4, "LDA": 515.9, "one-shot HSE06": 457.5, "HSE06": 456.8}, {"member": "polar orthorhombic (Pca2₁), (001)", "note": "It has left its phase, as it was cut, and its middle fits the monoclinic (P2₁/c) crystal.", "r²SCAN+rVV10": 441.1, "r²SCAN": 383.8, "PBEsol": 372.5, "LDA": 438.3, "one-shot HSE06": 358.8, "HSE06": 358.9}, {"member": "polar orthorhombic (Pca2₁), (010)", "note": "Its cut leaves two unlike faces.", "r²SCAN+rVV10": 546.1, "r²SCAN": 499.9, "PBEsol": 478.4, "LDA": 533.4, "one-shot HSE06": 485.1, "HSE06": 484.9}, {"member": "polar orthorhombic (Pca2₁), (100)", "r²SCAN+rVV10": 441.0, "r²SCAN": 396.1, "PBEsol": 387.1, "LDA": 439.3, "one-shot HSE06": 378.1, "HSE06": 378.5}, {"member": "tetragonal (P4₂/nmc), (001)", "r²SCAN+rVV10": 440.7, "r²SCAN": 398.5, "PBEsol": 390.3, "LDA": 437.8, "one-shot HSE06": 388.8, "HSE06": 388.3}, {"member": "tetragonal (P4₂/nmc), (110)", "note": "A film that we count as having left this phase is 0.51 J/m² lower in r²SCAN+rVV10. Any faces with which it leaves its phase are passed over, so its faces needn't be those that it has at other thicknesses.", "r²SCAN+rVV10": 551.1, "r²SCAN": 507.6, "PBEsol": 496.5, "LDA": 551.2, "one-shot HSE06": 504.3, "HSE06": 502.9}], "agreement": {"margin": 3.0, "all methods": {"on_each_member's_sign": {"agree": 9, "disagree": 0}, "on_each_pair's_order": {"agree": 30, "disagree": 1, "too_close_to_tell": 5}}, "r²SCAN against r²SCAN+rVV10": {"on_each_member's_sign": {"agree": 9, "disagree": 0}, "on_each_pair's_order": {"agree": 30, "disagree": 0, "too_close_to_tell": 6}, "mean_difference": -49.6, "mean_absolute_difference_as_percent_of_the_mean_size": 10.3, "mean_absolute_difference_in_changes_between_members_as_percent_of_their_mean_size": 10.7}, "PBEsol against r²SCAN+rVV10": {"on_each_member's_sign": {"agree": 9, "disagree": 0}, "on_each_pair's_order": {"agree": 30, "disagree": 0, "too_close_to_tell": 6}, "mean_difference": -64.6, "mean_absolute_difference_as_percent_of_the_mean_size": 13.4, "mean_absolute_difference_in_changes_between_members_as_percent_of_their_mean_size": 16.9}, "LDA against r²SCAN+rVV10": {"on_each_member's_sign": {"agree": 9, "disagree": 0}, "on_each_pair's_order": {"agree": 30, "disagree": 0, "too_close_to_tell": 6}, "mean_difference": -6.56, "mean_absolute_difference_as_percent_of_the_mean_size": 1.5, "mean_absolute_difference_in_changes_between_members_as_percent_of_their_mean_size": 12.9}, "one-shot HSE06 against r²SCAN+rVV10": {"on_each_member's_sign": {"agree": 9, "disagree": 0}, "on_each_pair's_order": {"agree": 30, "disagree": 0, "too_close_to_tell": 6}, "mean_difference": -67.1, "mean_absolute_difference_as_percent_of_the_mean_size": 14.0, "mean_absolute_difference_in_changes_between_members_as_percent_of_their_mean_size": 22.8}, "HSE06 against r²SCAN+rVV10": {"on_each_member's_sign": {"agree": 9, "disagree": 0}, "on_each_pair's_order": {"agree": 30, "disagree": 0, "too_close_to_tell": 6}, "mean_difference": -67.4, "mean_absolute_difference_as_percent_of_the_mean_size": 14.0, "mean_absolute_difference_in_changes_between_members_as_percent_of_their_mean_size": 22.2}}}, {"quantity": "the film's gap, in eV", "methods_and_checks": ["Single points, in VASP unless another code is named, on r²SCAN+rVV10 structures that the learned potential PET-MAD searched, at 0 K with static nuclei. One-shot HSE06 is HSE06's energy and levels on r²SCAN+rVV10's orbitals, without self-consistency. The crystals' ionisation energies in HSE06, one-shot or self-consistent, against 9 from photoemission on oxides and GaN: 7% off on average (our mark is 10%), and 3 are too large in size; the changes between them are 71% off (mark 50%), and 24 of 27 go the right way. This missed our marks. A search with twice the effort, from another seed, found a lower form, by over 0.02 J/m², in 0 of 40 bare films that keep their phase. The largest gain was 0.00 J/m², or 0% of their mean surface energy. The records give the forms so found, but a film with no such start may have missed as much. One-shot gaps are wider than self-consistent ones by 10% in TiO2, 32% in CeO2, and within 5% of them in our other compounds that had both."], "members": [{"member": "antipolar orthorhombic (Pbca), (100)", "note": "Its cut leaves two unlike faces.", "r²SCAN+rVV10": 3.86, "one-shot HSE06": 5.07, "HSE06": 4.95}, {"member": "monoclinic (P2₁/c), (001)", "r²SCAN+rVV10": 3.95, "one-shot HSE06": 5.15, "HSE06": 5.03}, {"member": "monoclinic (P2₁/c), (010)", "r²SCAN+rVV10": 3.97, "one-shot HSE06": 5.17, "HSE06": 5.08}, {"member": "monoclinic (P2₁/c), (100)", "note": "Its cut leaves two unlike faces.", "r²SCAN+rVV10": 3.9, "one-shot HSE06": 5.09, "HSE06": 4.98}, {"member": "polar orthorhombic (Pca2₁), (001)", "note": "It has left its phase, as it was cut, and its middle fits the monoclinic (P2₁/c) crystal.", "r²SCAN+rVV10": 3.96, "one-shot HSE06": 5.17, "HSE06": 5.04}, {"member": "polar orthorhombic (Pca2₁), (010)", "note": "Its cut leaves two unlike faces.", "r²SCAN+rVV10": 3.82, "one-shot HSE06": 5.03, "HSE06": 4.91}, {"member": "polar orthorhombic (Pca2₁), (100)", "r²SCAN+rVV10": 4.01, "one-shot HSE06": 5.22, "HSE06": 5.1}, {"member": "tetragonal (P4₂/nmc), (001)", "r²SCAN+rVV10": 3.9, "one-shot HSE06": 5.12, "HSE06": 5.0}, {"member": "tetragonal (P4₂/nmc), (110)", "note": "A film that we count as having left this phase is 0.51 J/m² lower in r²SCAN+rVV10. Any faces with which it leaves its phase are passed over, so its faces needn't be those that it has at other thicknesses.", "r²SCAN+rVV10": 3.65, "one-shot HSE06": 4.87, "HSE06": 4.74}], "agreement": {"margin": 0.05, "all methods": {"on_each_member's_sign": {"agree": 9, "disagree": 0}, "on_each_pair's_order": {"agree": 23, "disagree": 0, "too_close_to_tell": 13}}, "one-shot HSE06 against r²SCAN+rVV10": {"on_each_member's_sign": {"agree": 9, "disagree": 0}, "on_each_pair's_order": {"agree": 23, "disagree": 0, "too_close_to_tell": 13}, "mean_difference": 1.21, "mean_absolute_difference_as_percent_of_the_mean_size": 31.0, "mean_absolute_difference_in_changes_between_members_as_percent_of_their_mean_size": 9.3}, "HSE06 against r²SCAN+rVV10": {"on_each_member's_sign": {"agree": 9, "disagree": 0}, "on_each_pair's_order": {"agree": 24, "disagree": 0, "too_close_to_tell": 12}, "mean_difference": 1.09, "mean_absolute_difference_as_percent_of_the_mean_size": 28.0, "mean_absolute_difference_in_changes_between_members_as_percent_of_their_mean_size": 9.3}}}, {"quantity": "the crystal's ionisation energy through the film's faces, as their mean, in eV", "methods_and_checks": ["Single points, in VASP unless another code is named, on r²SCAN+rVV10 structures that the learned potential PET-MAD searched, at 0 K with static nuclei. One-shot HSE06 is HSE06's energy and levels on r²SCAN+rVV10's orbitals, without self-consistency. The crystals' ionisation energies in HSE06, one-shot or self-consistent, against 9 from photoemission on oxides and GaN: 7% off on average (our mark is 10%), and 3 are too large in size; the changes between them are 71% off (mark 50%), and 24 of 27 go the right way. This missed our marks. A search with twice the effort, from another seed, found a lower form, by over 0.02 J/m², in 0 of 40 bare films that keep their phase. The largest gain was 0.00 J/m², or 0% of their mean surface energy. The records give the forms so found, but a film with no such start may have missed as much. One-shot gaps are wider than self-consistent ones by 10% in TiO2, 32% in CeO2, and within 5% of them in our other compounds that had both."], "members": [{"member": "antipolar orthorhombic (Pbca), (100)", "note": "Its cut leaves two unlike faces.", "r²SCAN+rVV10": 7.76, "one-shot HSE06": 8.52, "HSE06": 8.51}, {"member": "monoclinic (P2₁/c), (001)", "r²SCAN+rVV10": 7.6, "one-shot HSE06": 8.33, "HSE06": 8.31}, {"member": "monoclinic (P2₁/c), (010)", "r²SCAN+rVV10": 8.08, "one-shot HSE06": 8.81, "HSE06": 8.82}, {"member": "monoclinic (P2₁/c), (100)", "note": "Its cut leaves two unlike faces.", "r²SCAN+rVV10": 7.64, "one-shot HSE06": 8.37, "HSE06": 8.36}, {"member": "polar orthorhombic (Pca2₁), (001)", "note": "It has left its phase, as it was cut, and its middle fits the monoclinic (P2₁/c) crystal."}, {"member": "polar orthorhombic (Pca2₁), (010)", "note": "Its cut leaves two unlike faces.", "r²SCAN+rVV10": 7.63, "one-shot HSE06": 8.38, "HSE06": 8.38}, {"member": "polar orthorhombic (Pca2₁), (100)", "r²SCAN+rVV10": 7.79, "one-shot HSE06": 8.54, "HSE06": 8.55}, {"member": "tetragonal (P4₂/nmc), (001)", "r²SCAN+rVV10": 8.13, "one-shot HSE06": 8.86, "HSE06": 8.88}, {"member": "tetragonal (P4₂/nmc), (110)", "note": "A film that we count as having left this phase is 0.51 J/m² lower in r²SCAN+rVV10. Any faces with which it leaves its phase are passed over, so its faces needn't be those that it has at other thicknesses.", "r²SCAN+rVV10": 8.12, "one-shot HSE06": 8.84, "HSE06": 8.87}], "agreement": {"margin": 0.05, "all methods": {"on_each_member's_sign": {"agree": 8, "disagree": 0}, "on_each_pair's_order": {"agree": 21, "disagree": 0, "too_close_to_tell": 7}}, "one-shot HSE06 against r²SCAN+rVV10": {"on_each_member's_sign": {"agree": 8, "disagree": 0}, "on_each_pair's_order": {"agree": 21, "disagree": 0, "too_close_to_tell": 7}, "mean_difference": 0.737, "mean_absolute_difference_as_percent_of_the_mean_size": 9.4, "mean_absolute_difference_in_changes_between_members_as_percent_of_their_mean_size": 5.9}, "HSE06 against r²SCAN+rVV10": {"on_each_member's_sign": {"agree": 8, "disagree": 0}, "on_each_pair's_order": {"agree": 21, "disagree": 0, "too_close_to_tell": 7}, "mean_difference": 0.741, "mean_absolute_difference_as_percent_of_the_mean_size": 9.5, "mean_absolute_difference_in_changes_between_members_as_percent_of_their_mean_size": 7.1}}}, {"quantity": "the mean surface stress, in N/m", "methods_and_checks": ["Single points, in VASP unless another code is named, on r²SCAN+rVV10 structures that the learned potential PET-MAD searched, at 0 K with static nuclei. One-shot HSE06 is HSE06's energy and levels on r²SCAN+rVV10's orbitals, without self-consistency. It hasn't been checked against measurements. A search with twice the effort, from another seed, found a lower form, by over 0.02 J/m², in 0 of 40 bare films that keep their phase. The largest gain was 0.00 J/m², or 0% of their mean surface energy. The records give the forms so found, but a film with no such start may have missed as much."], "members": [{"member": "antipolar orthorhombic (Pbca), (100)", "note": "Its cut leaves two unlike faces.", "r²SCAN+rVV10": 1.63}, {"member": "monoclinic (P2₁/c), (001)", "r²SCAN+rVV10": 3.58}, {"member": "monoclinic (P2₁/c), (010)", "r²SCAN+rVV10": 2.73}, {"member": "monoclinic (P2₁/c), (100)", "note": "Its cut leaves two unlike faces.", "r²SCAN+rVV10": 1.62}, {"member": "polar orthorhombic (Pca2₁), (001)", "note": "It has left its phase, as it was cut, and its middle fits the monoclinic (P2₁/c) crystal."}, {"member": "polar orthorhombic (Pca2₁), (010)", "note": "Its cut leaves two unlike faces.", "r²SCAN+rVV10": 1.99}, {"member": "polar orthorhombic (Pca2₁), (100)", "r²SCAN+rVV10": 0.81}, {"member": "tetragonal (P4₂/nmc), (001)", "r²SCAN+rVV10": 1.93}, {"member": "tetragonal (P4₂/nmc), (110)", "note": "A film that we count as having left this phase is 0.51 J/m² lower in r²SCAN+rVV10. Any faces with which it leaves its phase are passed over, so its faces needn't be those that it has at other thicknesses.", "r²SCAN+rVV10": 5.71}]}, {"quantity": "the polar shift in the film's middle, as a percentage of the crystal's", "methods_and_checks": ["Single points, in VASP unless another code is named, on r²SCAN+rVV10 structures that the learned potential PET-MAD searched, at 0 K with static nuclei. One-shot HSE06 is HSE06's energy and levels on r²SCAN+rVV10's orbitals, without self-consistency. It hasn't been checked against measurements. A search with twice the effort, from another seed, found a lower form, by over 0.02 J/m², in 0 of 40 bare films that keep their phase. The largest gain was 0.00 J/m², or 0% of their mean surface energy. The records give the forms so found, but a film with no such start may have missed as much."], "members": [{"member": "polar orthorhombic (Pca2₁), (001)", "note": "It has left its phase, as it was cut, and its middle fits the monoclinic (P2₁/c) crystal."}, {"member": "polar orthorhombic (Pca2₁), (010)", "note": "Its cut leaves two unlike faces.", "r²SCAN+rVV10": 92.0}, {"member": "polar orthorhombic (Pca2₁), (100)", "r²SCAN+rVV10": 85.0}]}]}